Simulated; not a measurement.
{"formula": "ZnPd2PtO6", "space_group": "Cmmm", "property": "lattice thermal conductivity", "of": {"temperature_K": 300}, "method": {"name": "the phonons' Boltzmann equation with three-phonon, four-phonon and isotope scattering but none by electrons, and wave-like tunnelling between branches, on forces from r²SCAN", "program": "The DFT code, phono3py 4.13 and FourPhonon 1.3, with our own scripts for the force constants", "known_error": "In our test of r²SCAN near 300 K on 44 crystals that are bonded in three dimensions, it lay typically 13% above single crystals' measured values and 50% above polycrystals', and one in ten was off by a factor of 2. None of those was a metal or a magnet, or held hydrogen."}, "notes": ["The conductivity is a mean over directions, for the perfect lattice as it is at 0 K, whether or not that survives to this temperature.", "The force constants were fitted to the forces in 128 randomly displaced supercells, without the long-range forces of Born charges, which need a gap.", "In r²SCAN the crystal has no gap, or one of under 0.1 eV. Heat that electrons carry, which is most of a good metal's, is left out, and so is their scattering of phonons. In our test, InAs, InSb and black phosphorus, whose calculated gaps are under 0.1 eV, came within 13% of their measured conductivities. Cu, TiC and θ-TaN came within 15% of the lattice's part in published calculations that have that scattering, but W was 4 times as high. Al was about 2 to 3.5 times as high as published even without it. TiN, HfN, TaC and NbC, which were checked for their high values, were 4 to 9 times as high as published lattice parts.", "The strongest bonds set the cubic forces' share, which says little of a loosely held atom.", "The carriers' medians are weighted by the heat that each mode carries, and that of the free path needn't be the product of the other two. These medians follow whichever modes still carry the heat, so more scattering can raise them.", "Branches are counted from the lowest at each wavevector.", "The phonons' mesh has 910 wavevectors, and a listed mode's share of the heat is that of all its equivalent wavevectors together. The modes nearest Γ also stand for the longer waves that the mesh misses, so their shares, and those of the lowest frequencies, depend on the mesh.", "Tunnelling between branches is in the conductivity, and is left out of the shares of the heat and of the medians.", "The grains' walls are taken to scatter every phonon. The values by axis within one grain include tunnelling.", "The crystal is taken as perfectly ordered, and any mixing of its elements on one kind of site, as in a solid solution, would usually lower the conductivity, and greatly if their masses differ widely.", "An element's sites are numbered in the order in which the structure lists them.", "The heat capacity and the diffusivity too are the vibrations' alone.", "The supercells' electrons are smeared by 0.2 eV, which weakens any anomaly that comes from the Fermi surface.", "Wavevectors q are in the reciprocal axes of the conventional cell. After ≡ comes the shortest equivalent one.", "The values leave out spin–orbit coupling."], "caution": "The crystal's structure or ground state is in some doubt; see the notes after the results.", "values": {"conductivity_W_per_m_K": 17, "conductivity_by_axis_W_per_m_K": {"a": 17, "b": 15, "c": 19}, "isotopically_pure_conductivity_W_per_m_K": 17, "conductivity_in_100_nm_grains_W_per_m_K": 9.2, "conductivity_by_axis_within_one_100_nm_grain_W_per_m_K": {"a": 8.2, "b": 7.8, "c": 12}, "frequency_below_which_heat_is_carried_in_100_nm_grains_cm-1": {"50%": 120, "90%": 373}, "percent_of_heat_by_the_lowest_three_branches_in_100_nm_grains": 47, "lattice_thermal_diffusivity_mm2_per_s": 6.1, "isochoric_heat_capacity_MJ_per_m3_K": 2.78, "heat_carriers": {"median_free_path_nm": 79, "median_speed_km_per_s": 3.0, "median_lifetime_ps": 24, "percent_of_heat_capacity_that_carries_half_the_heat": 0.9}, "frequency_below_which_heat_is_carried_cm-1": {"50%": 66, "90%": 257}, "percent_of_heat_by_frequency_cm-1": {"0 to 50": 34, "50 to 100": 31, "100 to 150": 11, "150 to 200": 8, "200 to 250": 4, "250 to 300": 4, "300 to 350": 1, "350 to 400": 2, "over 400": 5}, "percent_of_heat_by_branch": {"1": 19, "2": 31, "3": 19, "4": 3, "5": 3, "6": 2, "7 to 30": 23}, "modes_that_carry_the_most_heat": [{"branch": 1, "at": "q = (1/7, 0, 0)", "equivalent_wavevectors": 2, "frequency_cm-1": 19, "speed_km_per_s": 2.9, "lifetime_ps": 640, "percent_of_heat": 4.4}, {"branch": 2, "at": "q = (0, 0, 1/13)", "equivalent_wavevectors": 2, "frequency_cm-1": 23, "speed_km_per_s": 2.8, "lifetime_ps": 480, "percent_of_heat": 4.0}, {"branch": 3, "at": "q = (0, 1/5, 0)", "equivalent_wavevectors": 2, "frequency_cm-1": 43, "speed_km_per_s": 6.4, "lifetime_ps": 91, "percent_of_heat": 3.1}, {"branch": 3, "at": "q = (1/7, 0, 1/13)", "equivalent_wavevectors": 4, "frequency_cm-1": 58, "speed_km_per_s": 5.2, "lifetime_ps": 58, "percent_of_heat": 2.6}, {"branch": 3, "at": "q = (0, 0, 1/13)", "equivalent_wavevectors": 2, "frequency_cm-1": 44, "speed_km_per_s": 5.1, "lifetime_ps": 92, "percent_of_heat": 2.6}, {"branch": 2, "at": "q = (0, 1/5, 1/13)", "equivalent_wavevectors": 4, "frequency_cm-1": 34, "speed_km_per_s": 3.2, "lifetime_ps": 130, "percent_of_heat": 2.2}, {"branch": 3, "at": "q = (1/7, 1/5, 0)", "equivalent_wavevectors": 4, "frequency_cm-1": 61, "speed_km_per_s": 6.1, "lifetime_ps": 40, "percent_of_heat": 2.2}, {"branch": 2, "at": "q = (1/7, 1/5, 0)", "equivalent_wavevectors": 4, "frequency_cm-1": 32, "speed_km_per_s": 3.3, "lifetime_ps": 120, "percent_of_heat": 2.0}], "heat_capacity_weighted_anharmonic_linewidth_percent_of_frequency": 1.3, "cubic_forces_at_classical_thermal_displacements_percent_of_harmonic": 13, "four_phonon_percent_of_heat_carrying_phonons_scattering": 10, "tunnelling_percent_of_conductivity": 2}, "structure": {"cell": {"a": 7.127, "b": 9.913, "c": 3.132}, "sites": [["Zn", "2a", 0, 0, 0], ["Pd", "4f", 0.25, 0.25, 0.5], ["Pt", "2b", 0.5, 0, 0], ["O", "4j", 0, 0.1492, 0.5], ["O", "8p", 0.2079, 0.3733, 0]], "relaxed_in": "r²SCAN", "starting_structure": "a calculated one from the Open Quantum Materials Database"}, "ground_state": {"method": "r²SCAN", "program": "dft", "energy_above_hull_meV_per_atom": 37, "magnetic_order": "none"}, "notes_on_the_results": {"notes": ["The conductivity would be 15% higher without four-phonon scattering, and 1% lower in the relaxation-time approximation.", "Our own correction for the longest sound waves, which phono3py's mesh samples poorly, gives 14% of the conductivity.", "By the fitted force constants, the lowest optical mode at Γ is 97 cm⁻¹, moving the atoms mostly along a, with 86% of its kinetic energy on Zn; and the lowest mode of the waves that double the cell, at the zone-boundary point q = (1, 0, 0) ≡ (0, 1, 0), is 45 cm⁻¹, moving the atoms mostly along c, with 73% of its kinetic energy on Pd and 27% on O (19% on O2). A mode can be low because its atoms are heavy, so these shares needn't show which atom is held most loosely.", "A separate calculation of its harmonic spectrum, by frozen waves, found no imaginary mode at its own wavevectors.", "The remaining notes are on the crystal's structure and ground state.", "The ground state's bands, in r²SCAN, touch or overlap only slightly, and that functional can close a real gap."]}, "run_times": {"this_property": ["Drawing of randomly displaced supercells: 2 s on 4 vCPUs (AMD EPYC).", "r²SCAN single point, 132 runs: from 12 s (30 atoms, 48 k-points) to 41 s (50 atoms, 80 k-points) on 16 vCPUs, summing to 47 min.", "phono3py and FourPhonon, phonon Boltzmann transport with three-phonon scattering and randomly sampled four-phonon processes, after a fit of force constants to given forces (10 atoms, 910 three-phonon q-points): 3.1 min on 16 vCPUs (AMD EPYC).", "Together these used 13 vCPU-hours."]}}